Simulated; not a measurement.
{"series": "Responses to fields and strains: Fluorite oxides with 2 Cr on cation sites and 1 anion vacancy, in a cell of 32 formula units, stress-free", "what_changes": "the host", "about": "These values are gathered from the members' own records, and the series may have further members that aren't given here. A pair of members is compared in the methods that have both. The methods disagree on it if two put it in opposite orders, each by more than any stated margin, and it's otherwise too close to tell if one is within that margin. Signs are counted likewise. A percentage is null where the mean size is within the margin. Agreement between methods doesn't show that they're right.", "quantities": [{"quantity": "the polar phase's mean static permittivity", "methods_and_checks": ["DFT, for one domain at 0 K, from structures that the learned potential PET-MAD proposed. Each functional has its own relaxations. Against measurements, the static permittivity of stress-free cells in r²SCAN+rVV10 had errors of −31 to +145% (8 values) in HfO2 and its alloys and −11 to +27% (6 values) in ZrO2 and its alloys."], "members": [{"member": "Hf0.5Zr0.5O2", "r²SCAN+rVV10": 22.4, "r²SCAN": 23.1, "PBEsol": 23.8, "LDA": 22.6, "HSE06": 22.2}, {"member": "HfO2", "r²SCAN+rVV10": 20.4, "r²SCAN": 21.0, "PBEsol": 21.8, "LDA": 20.8, "HSE06": 20.3}, {"member": "ZrO2", "r²SCAN+rVV10": 24.4, "r²SCAN": 25.1, "PBEsol": 25.8, "LDA": 24.4, "HSE06": 24.2}], "agreement": {"margin": 0.2, "all methods": {"on_each_member's_sign": {"agree": 3, "disagree": 0}, "on_each_pair's_order": {"agree": 3, "disagree": 0}}, "r²SCAN against r²SCAN+rVV10": {"on_each_member's_sign": {"agree": 3, "disagree": 0}, "on_each_pair's_order": {"agree": 3, "disagree": 0}, "mean_difference": 0.667, "mean_absolute_difference_as_percent_of_the_mean_size": 3.0, "mean_absolute_difference_in_changes_between_members_as_percent_of_their_mean_size": 2.5}, "PBEsol against r²SCAN+rVV10": {"on_each_member's_sign": {"agree": 3, "disagree": 0}, "on_each_pair's_order": {"agree": 3, "disagree": 0}, "mean_difference": 1.4, "mean_absolute_difference_as_percent_of_the_mean_size": 6.3, "mean_absolute_difference_in_changes_between_members_as_percent_of_their_mean_size": 0.0}, "LDA against r²SCAN+rVV10": {"on_each_member's_sign": {"agree": 3, "disagree": 0}, "on_each_pair's_order": {"agree": 3, "disagree": 0}, "mean_difference": 0.2, "mean_absolute_difference_as_percent_of_the_mean_size": 0.9, "mean_absolute_difference_in_changes_between_members_as_percent_of_their_mean_size": 10.0}, "HSE06 against r²SCAN+rVV10": {"on_each_member's_sign": {"agree": 3, "disagree": 0}, "on_each_pair's_order": {"agree": 3, "disagree": 0}, "mean_difference": -0.167, "mean_absolute_difference_as_percent_of_the_mean_size": 0.7, "mean_absolute_difference_in_changes_between_members_as_percent_of_their_mean_size": 2.5}}}, {"quantity": "the polar phase's e33, in C/m²", "methods_and_checks": ["DFT, for one domain at 0 K, from structures that the learned potential PET-MAD proposed. Each functional has its own relaxations. Signs are for an axis along the polarisation, as counted from the fluorite structure. This quantity wasn't checked against measurements in HfO2 or ZrO2."], "members": [{"member": "Hf0.5Zr0.5O2", "r²SCAN+rVV10": -1.6, "r²SCAN": -1.49, "PBEsol": -1.5, "LDA": -1.65, "HSE06": -1.47}, {"member": "HfO2", "r²SCAN+rVV10": -1.46, "r²SCAN": -1.37, "PBEsol": -1.38, "LDA": -1.49, "HSE06": -1.4}, {"member": "ZrO2", "r²SCAN+rVV10": -1.7, "r²SCAN": -1.53, "PBEsol": -1.57, "LDA": -1.79, "HSE06": -1.46}], "agreement": {"margin": 0.015, "all methods": {"on_each_member's_sign": {"agree": 3, "disagree": 0}, "on_each_pair's_order": {"agree": 2, "disagree": 0, "too_close_to_tell": 1}}, "r²SCAN against r²SCAN+rVV10": {"on_each_member's_sign": {"agree": 3, "disagree": 0}, "on_each_pair's_order": {"agree": 3, "disagree": 0}, "mean_difference": 0.123, "mean_absolute_difference_as_percent_of_the_mean_size": 7.8, "mean_absolute_difference_in_changes_between_members_as_percent_of_their_mean_size": 33.3}, "PBEsol against r²SCAN+rVV10": {"on_each_member's_sign": {"agree": 3, "disagree": 0}, "on_each_pair's_order": {"agree": 3, "disagree": 0}, "mean_difference": 0.103, "mean_absolute_difference_as_percent_of_the_mean_size": 6.5, "mean_absolute_difference_in_changes_between_members_as_percent_of_their_mean_size": 20.8}, "LDA against r²SCAN+rVV10": {"on_each_member's_sign": {"agree": 3, "disagree": 0}, "on_each_pair's_order": {"agree": 3, "disagree": 0}, "mean_difference": -0.0567, "mean_absolute_difference_as_percent_of_the_mean_size": 3.6, "mean_absolute_difference_in_changes_between_members_as_percent_of_their_mean_size": 25.0}, "HSE06 against r²SCAN+rVV10": {"on_each_member's_sign": {"agree": 3, "disagree": 0}, "on_each_pair's_order": {"agree": 2, "disagree": 0, "too_close_to_tell": 1}, "mean_difference": 0.143, "mean_absolute_difference_as_percent_of_the_mean_size": 9.0, "mean_absolute_difference_in_changes_between_members_as_percent_of_their_mean_size": 75.0}}}, {"quantity": "the polar phase's d33 with its plane clamped, in pm/V", "methods_and_checks": ["DFT, for one domain at 0 K, from structures that the learned potential PET-MAD proposed. Each functional has its own relaxations. Signs are for an axis along the polarisation, as counted from the fluorite structure. This quantity wasn't checked against measurements in HfO2 or ZrO2."], "members": [{"member": "Hf0.5Zr0.5O2", "r²SCAN+rVV10": -4.33, "r²SCAN": -4.04, "PBEsol": -4.24, "LDA": -4.46, "HSE06": -3.9}, {"member": "HfO2", "r²SCAN+rVV10": -3.81, "r²SCAN": -3.59, "PBEsol": -3.81, "LDA": -3.91, "HSE06": -3.67}, {"member": "ZrO2", "r²SCAN+rVV10": -4.76, "r²SCAN": -4.29, "PBEsol": -4.58, "LDA": -4.99, "HSE06": -3.96}], "agreement": {"margin": 0.05, "all methods": {"on_each_member's_sign": {"agree": 3, "disagree": 0}, "on_each_pair's_order": {"agree": 3, "disagree": 0}}, "r²SCAN against r²SCAN+rVV10": {"on_each_member's_sign": {"agree": 3, "disagree": 0}, "on_each_pair's_order": {"agree": 3, "disagree": 0}, "mean_difference": 0.327, "mean_absolute_difference_as_percent_of_the_mean_size": 7.6, "mean_absolute_difference_in_changes_between_members_as_percent_of_their_mean_size": 26.3}, "PBEsol against r²SCAN+rVV10": {"on_each_member's_sign": {"agree": 3, "disagree": 0}, "on_each_pair's_order": {"agree": 3, "disagree": 0}, "mean_difference": 0.09, "mean_absolute_difference_as_percent_of_the_mean_size": 2.1, "mean_absolute_difference_in_changes_between_members_as_percent_of_their_mean_size": 18.9}, "LDA against r²SCAN+rVV10": {"on_each_member's_sign": {"agree": 3, "disagree": 0}, "on_each_pair's_order": {"agree": 3, "disagree": 0}, "mean_difference": -0.153, "mean_absolute_difference_as_percent_of_the_mean_size": 3.6, "mean_absolute_difference_in_changes_between_members_as_percent_of_their_mean_size": 13.7}, "HSE06 against r²SCAN+rVV10": {"on_each_member's_sign": {"agree": 3, "disagree": 0}, "on_each_pair's_order": {"agree": 3, "disagree": 0}, "mean_difference": 0.457, "mean_absolute_difference_as_percent_of_the_mean_size": 10.6, "mean_absolute_difference_in_changes_between_members_as_percent_of_their_mean_size": 69.5}}}, {"quantity": "the tetragonal phase's mean static permittivity", "methods_and_checks": ["DFT, for one domain at 0 K, from structures that the learned potential PET-MAD proposed. Each functional has its own relaxations. Against measurements, the static permittivity of stress-free cells in r²SCAN+rVV10 had errors of −31 to +145% (8 values) in HfO2 and its alloys and −11 to +27% (6 values) in ZrO2 and its alloys."], "members": [{"member": "Hf0.5Zr0.5O2", "note": "In every method the tetragonal cell has distorted with the cell's own period, and only 50 to 61% of the Hf and Zr that could have eight bonds keep them. That can halve its permittivity.", "r²SCAN+rVV10": 35.6, "r²SCAN": 36.2, "PBEsol": 35.5, "LDA": 35.2, "HSE06": 33.5}, {"member": "HfO2", "note": "In every method the tetragonal cell has distorted with the cell's own period, and only 38 to 57% of the Hf and Zr that could have eight bonds keep them. That can halve its permittivity.", "r²SCAN+rVV10": 61.2, "r²SCAN": 45.5, "PBEsol": 44.6, "LDA": 38.1, "HSE06": 34.4}, {"member": "ZrO2", "note": "In HSE06 the tetragonal cell has distorted with the cell's own period, and only 76% of the Hf and Zr that could have eight bonds keep them. That can halve its permittivity. The other methods are in a less distorted form.", "r²SCAN+rVV10": 48.8, "r²SCAN": 60.9, "PBEsol": 54.9, "LDA": 40.7, "HSE06": 42.3}], "agreement": {"margin": 0.4, "all methods": {"on_each_member's_sign": {"agree": 3, "disagree": 0}, "on_each_pair's_order": {"agree": 2, "disagree": 1}}, "r²SCAN against r²SCAN+rVV10": {"on_each_member's_sign": {"agree": 3, "disagree": 0}, "on_each_pair's_order": {"agree": 2, "disagree": 1}, "mean_difference": -1.0, "mean_absolute_difference_as_percent_of_the_mean_size": 19.5, "mean_absolute_difference_in_changes_between_members_as_percent_of_their_mean_size": 108.6}, "PBEsol against r²SCAN+rVV10": {"on_each_member's_sign": {"agree": 3, "disagree": 0}, "on_each_pair's_order": {"agree": 2, "disagree": 1}, "mean_difference": -3.53, "mean_absolute_difference_as_percent_of_the_mean_size": 15.7, "mean_absolute_difference_in_changes_between_members_as_percent_of_their_mean_size": 88.7}, "LDA against r²SCAN+rVV10": {"on_each_member's_sign": {"agree": 3, "disagree": 0}, "on_each_pair's_order": {"agree": 2, "disagree": 1}, "mean_difference": -10.5, "mean_absolute_difference_as_percent_of_the_mean_size": 21.7, "mean_absolute_difference_in_changes_between_members_as_percent_of_their_mean_size": 88.7}, "HSE06 against r²SCAN+rVV10": {"on_each_member's_sign": {"agree": 3, "disagree": 0}, "on_each_pair's_order": {"agree": 2, "disagree": 1}, "mean_difference": -11.8, "mean_absolute_difference_as_percent_of_the_mean_size": 24.3, "mean_absolute_difference_in_changes_between_members_as_percent_of_their_mean_size": 96.5}}}, {"quantity": "the monoclinic phase's mean static permittivity", "methods_and_checks": ["DFT, for one domain at 0 K, from structures that the learned potential PET-MAD proposed. Each functional has its own relaxations. Against measurements, the static permittivity of stress-free cells in r²SCAN+rVV10 had errors of −31 to +145% (8 values) in HfO2 and its alloys and −11 to +27% (6 values) in ZrO2 and its alloys."], "members": [{"member": "Hf0.5Zr0.5O2", "r²SCAN+rVV10": 18.2, "r²SCAN": 18.5, "PBEsol": 19.5, "LDA": 18.3, "HSE06": 17.8}, {"member": "HfO2", "r²SCAN+rVV10": 17.1, "r²SCAN": 17.5, "PBEsol": 18.4, "LDA": 17.4, "HSE06": 16.8}, {"member": "ZrO2", "r²SCAN+rVV10": 19.3, "r²SCAN": 19.7, "PBEsol": 20.6, "LDA": 19.2, "HSE06": 18.9}], "agreement": {"margin": 0.2, "all methods": {"on_each_member's_sign": {"agree": 3, "disagree": 0}, "on_each_pair's_order": {"agree": 3, "disagree": 0}}, "r²SCAN against r²SCAN+rVV10": {"on_each_member's_sign": {"agree": 3, "disagree": 0}, "on_each_pair's_order": {"agree": 3, "disagree": 0}, "mean_difference": 0.367, "mean_absolute_difference_as_percent_of_the_mean_size": 2.0, "mean_absolute_difference_in_changes_between_members_as_percent_of_their_mean_size": 4.5}, "PBEsol against r²SCAN+rVV10": {"on_each_member's_sign": {"agree": 3, "disagree": 0}, "on_each_pair's_order": {"agree": 3, "disagree": 0}, "mean_difference": 1.3, "mean_absolute_difference_as_percent_of_the_mean_size": 7.1, "mean_absolute_difference_in_changes_between_members_as_percent_of_their_mean_size": 0.0}, "LDA against r²SCAN+rVV10": {"on_each_member's_sign": {"agree": 3, "disagree": 0}, "on_each_pair's_order": {"agree": 3, "disagree": 0}, "mean_difference": 0.1, "mean_absolute_difference_as_percent_of_the_mean_size": 0.9, "mean_absolute_difference_in_changes_between_members_as_percent_of_their_mean_size": 18.2}, "HSE06 against r²SCAN+rVV10": {"on_each_member's_sign": {"agree": 3, "disagree": 0}, "on_each_pair's_order": {"agree": 3, "disagree": 0}, "mean_difference": -0.367, "mean_absolute_difference_as_percent_of_the_mean_size": 2.0, "mean_absolute_difference_in_changes_between_members_as_percent_of_their_mean_size": 4.5}}}]}